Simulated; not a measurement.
{"formula": "BaZn2Al2", "space_group": "I4/mmm", "property": "relaxed structure and formation energy", "method": {"name": "r²SCAN", "program": "dft", "known_error": "On alloys and other crystals with few anions or none in our tests, it missed measured formation enthalpies by 0.05 eV per atom and volumes by 1.5% on average. Its competing phases and elements may have used any of our builds. Put on one zero, their energies agreed within 0.13 meV per atom in nine of ten, but about one magnetic run in fifty ended in another state."}, "notes": ["A learned potential took the relaxation's first steps, and DFT finished it. No distortion of lower symmetry was looked for, except any that an order of spins or orbitals brings, so the crystal may be unstable against one.", "The hull is built from a list of measured and predicted phases of these elements, in the same method. Most of those were relaxed by a learned potential and then loosely by DFT, which in a few left the potential's cell as it was.", "The states at the Fermi level are averaged over about 0.1 eV.", "The formation energy is relative to bcc Ba, hcp Zn and fcc Al."], "values": {"formation_energy_eV_per_atom": -0.232, "energy_above_hull_meV_per_atom": 52, "cohesive_energy_eV_per_atom": 2.66, "band_gap_eV": 0.0, "states_at_fermi_level_per_eV_per_atom": 0.46, "unenhanced_sommerfeld_coefficient_mJ_per_K2_per_mol_of_atoms": 1.09, "density_g_per_cm3": 4.69, "volume_Å3_per_atom": 22.79, "magnetic_order": "none", "dimensions_of_bonding": 3, "is_polar": false, "nearest_neighbours_Å": {"Zn–Al": 2.65, "Ba–Al": 3.52}, "neighbours": {"Ba": "8 Al at 3.52 Å and 8 Zn at 3.55 Å", "Zn": "4 Al at 2.65 Å, 4 Zn at 3.24 Å and 4 Ba at 3.55 Å", "Al": "4 Zn at 2.65 Å, 1 Al at 2.76 Å and 4 Ba at 3.52 Å"}, "lowest_mixture_of_other_formulas": [{"formula": "BaZnAl3", "space_group": "I4mm", "share_of_atoms": 0.554, "formation_energy_eV_per_atom": -0.29, "structure_is_by_analogy": true}, {"formula": "Ba2Zn9Al", "space_group": "C2", "share_of_atoms": 0.386, "formation_energy_eV_per_atom": -0.272, "structure_is_from": "our own calculations"}, {"formula": "Ba7Al10", "space_group": "R-3m", "share_of_atoms": 0.061, "formation_energy_eV_per_atom": -0.299, "structure_is_from": "the Materials Project"}], "energy_above_that_mixture_meV_per_atom": 52}, "structure": {"cell": {"a": 4.584, "c": 10.847}, "sites": [["Ba", "2a", 0, 0, 0], ["Zn", "4d", 0, 0.5, 0.25], ["Al", "4e", 0, 0, 0.3728]], "relaxed_in": "r²SCAN", "before_relaxation": {"source": "a calculated one from the Open Quantum Materials Database", "space_group": "I4/mmm", "cell": {"a": 4.562, "c": 10.989}, "sites": [["Ba", "2a", 0, 0, 0], ["Zn", "4d", 0, 0.5, 0.25], ["Al", "4e", 0, 0, 0.375]]}}, "notes_on_the_results": {"notes": ["Another structure of this formula, one built by analogy with a form of CaZn₂Al₂, in space group I4/mmm too but with its atoms arranged differently, lies 48 meV per atom below the crystal. That structure has a formation energy of −0.280 eV per atom and 22.3 Å³ per atom, and is listed with 5 atoms in its primitive cell. On its own mesh of k-points, that structure's gap is zero in r²SCAN.", "No lower state came from starting with parallel spins."]}, "run_times": {"relaxation_and_ground_state": ["The learned potential PET-MAD, first guess at the structure, which DFT may not use (5 atoms): 10 s on 4 vCPUs (Intel Xeon).", "r²SCAN single point, 5 runs (5 atoms): from 6 s (75 k-points, spin-polarised) to 10 s (864 k-points) on 4 vCPUs (AMD EPYC), summing to 38 s.", "r²SCAN relaxation (5 atoms, 400 k-points, 5 steps): 11 s on 4 vCPUs (AMD EPYC).", "r²SCAN relaxation (5 atoms, 864 k-points, 4 steps): 8 s on 16 vCPUs (AMD EPYC).", "r²SCAN single point with band energies (5 atoms, 400 k-points, bands at 184 k-points): 11 s on 4 vCPUs (AMD EPYC).", "Together these used 6.8 vCPU-minutes."]}}